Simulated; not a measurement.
{"formula": "NaAgPtF6", "space_group": "P-31c", "property": "spin–orbit splittings at the band edges", "method": {"name": "r²SCAN with spin–orbit coupling", "program": "dft", "known_error": "In our tests on 11 semiconductors with no atom heavier than tellurium, r²SCAN's split-off energies were typically 5% under the measured ones (in Carrier and Wei, arXiv:cond-mat/0403409), while its gaps are usually too narrow, and its spin splittings have had only one test against measurement (Sakano et al., arXiv:1205.3005)."}, "notes": ["The bands, and so the gap, were made self-consistent with spin–orbit coupling, with no atom moved.", "The crystal has an inversion, which with time reversal keeps every level twofold, so no band's spins are split.", "Coordinates of k are in the reciprocal axes of the conventional cell.", "The remaining notes are on the crystal's structure and ground state.", "r²SCAN puts Cu's and Ag's filled d levels too high, so such a compound's gap is typically 1 to 2 eV too narrow, and can close."], "structure": {"cell": {"a": 5.687, "c": 9.426}, "sites": [["Na", "2c", "1/3", "2/3", 0.25], ["Ag", "2b", 0, 0, 0], ["Pt", "2d", "2/3", "1/3", 0.25], ["F", "12i", 0.0449, 0.3818, 0.6358]], "relaxed_in": "r²SCAN", "starting_structure": "a calculated one from the Alexandria database"}, "values": {"r²SCAN_gap_without_the_coupling_eV": 2.1, "r²SCAN_gap_with_the_coupling_eV": 2.08, "valence_top_at": "Γ", "conduction_bottom_at": "near k = (0.67, −0.33, 0.33)", "valence_spin_splitting_meV": 0, "valence_spin_splitting_coefficient_α_eV_Å": 0, "conduction_spin_splitting_meV": 0, "conduction_spin_splitting_coefficient_α_eV_Å": 0}, "ground_state": {"method": "r²SCAN", "program": "dft", "energy_above_hull_meV_per_atom": 10, "magnetic_order": "none"}, "notes_on_the_results": {"notes": ["Without the coupling, neither edge is a threefold level that lies clear of the other bands, so no split-off energy is given."]}, "run_times": {"this_property": ["r²SCAN+SOC single point with band energies (18 atoms, 48 k-points, with a search for the band edges over many further k-points): 10 s on 16 vCPUs (Intel Xeon)."]}}